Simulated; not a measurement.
{"material": "amorphous As₃₂Si₂₅Te₄₃", "family": "selector and phase-change alloys", "design": {"base": "Te", "second": "Si", "second_percent": 25, "third": "As", "third_percent": 32, "fourth": null, "fourth_percent": 0}, "nominal_atomic_percent": {"As": 32.0, "Si": 25.0, "Te": 43.0}, "method": "A learned potential (a NEP) cooled 6 melts of about 100 atoms (starting temperature 1200 K) at 0.7 K/ps, under 0.3 GPa, and another, PET-MAD, annealed them. r²SCAN+rVV10 then relaxed each glass's atoms and volume at 0 K. The melts were cooled under a load, which was chosen to bring six trial glasses near their measured densities. So fast a quench leaves more disorder than a real glass has, and the composition may really crystallise or unmix. The cells were relaxed in r²SCAN+rVV10 at one k-point, without spin, first by VASP and then more tightly by our DFT code, which moved a cell's atoms by up to 0.58 Å. The density, the neighbours, the spectrum and HSE06's levels are our DFT code's, of the cells as it left them. The moduli, the formation energy and any dielectric constant are VASP's, of the cells as VASP had left them. A cell counts as relaxed if no force is over 0.15 eV/Å. A learned potential proposes how the ions follow a strain or a field, and directions in which it slides are pinned. That can leave one cell's modulus a fifth too high. The moduli are Voigt's averages, an upper bound. Neighbours are counted within 0.4 Å of the sum of their covalent radii but not across four-membered rings, and their means are over the atoms. The mean bond length averages each kind of bond's median. The formation energy is from the elements' crystals and molecules, whose runs had their own cutoff and k-meshes, with no correction. The electrons' responses are plain r²SCAN's. The spectrum is our DFT code's, of independent electrons on a 2×2×2 mesh, with the empty bands raised by HSE06's shift. Tauc's line is fitted where α is 100,000 to 400,000 per cm. The index is at 1550 nm, from that spectrum alone. The index leaves out the defects' absorption, below the Tauc gap or under 0.25 eV in r²SCAN. From that cut up to the foot of the range of Tauc's fit, or to 0.2 eV above the cut if that is higher, ε₂ is capped by a curve of Tauc's form, (1 − cut/E)², which is scaled to meet the spectrum there, so that ε₂ falls to zero with no step. That shape is a choice. The index's standard error holds the cut and the cap still. A nearly gapless cell's index can be a fifth from the others'. In plain r²SCAN the mean gap of the cells is 0.73 eV at Γ, but 0.59 eV on the spectrum's mesh, so a gap at Γ can overstate a cell's band gap.", "check_against_measurements": {"summary": "Against measurements on chalcogenide films and glasses, this method's mean error, and its root-mean-square error in a change, were: density 3% low and 4% (32 cases, and 1 with no value); Young's modulus 14% low and 20% (32 cases); index 7% high and 11% (18 cases); dielectric constant κ 4% high and 24% (8 cases, and 2 with no value); Tauc gap 22% low and 29% (27 cases). Over amorphous materials of all sorts, they were 1% high and 2% for 50 bond lengths, and 1% high and 13% for 53 coordination numbers. Between like materials the Tauc gap did no better than predicting no change. There were too few cases to judge dielectric constant κ. No formation energy or thermal conductivity was compared. The check didn't have the cap on the spectrum, or our DFT code's relaxation, spectra and levels, so the errors with those are untested.", "properties": {"density": {"bar": "met", "least_change_taken_as_resolved": "10%"}, "Young's modulus": {"bar": "missed, with an error in a change of 20%, against a bar of 13% and 44% for predicting no change", "least_change_taken_as_resolved": "22%"}, "refractive index": {"bar": "missed, with an error in a change of 11%, against a bar of 3.5% and 22% for predicting no change", "least_change_taken_as_resolved": "13%"}, "mean bond length": {"bar": "missed, with an error in a change of 2.7% among films, against a bar of 2% and 22% for predicting no change", "least_change_taken_as_resolved": "4%"}, "mean coordination number": {"bar": "missed, with an error in a change of 13% (15% among films), against a bar of 10% and 69% for predicting no change", "least_change_taken_as_resolved": "17%"}}, "failed": {"Tauc gap, between like materials": "an error in a change of 29%, against a bar of 9% and 24% for predicting no change"}}, "density_g_per_cm3": {"mean": 4.538, "standard_error": 0.019, "cells": 6}, "youngs_modulus_gpa": null, "refractive_index": {"mean": 3.329, "standard_error": 0.037, "cells": 6}, "static_dielectric_constant": {"mean": 14.804, "standard_error": 0.492, "cells": 3}, "tauc_gap_ev": {"mean": 0.985, "standard_error": 0.045, "cells": 6}, "mean_coordination": {"mean": 2.823, "standard_error": 0.011, "cells": 6}, "mean_bond_length_angstrom": {"mean": 2.514, "standard_error": 0.002, "cells": 6}, "formation_energy_ev_per_atom": {"mean": 0.05, "standard_error": 0.003, "cells": 6}, "reuss_lower_bound_on_youngs_modulus_gpa": null, "neighbours": {"As": {"As": {"number": 0.938, "median_distance_angstrom": 2.493}, "Si": {"number": 1.281, "median_distance_angstrom": 2.395}, "Te": {"number": 0.766, "median_distance_angstrom": 2.645}}, "Si": {"As": {"number": 1.64, "median_distance_angstrom": 2.395}, "Si": {"number": 0.28, "median_distance_angstrom": 2.369}, "Te": {"number": 2.08, "median_distance_angstrom": 2.534}}, "Te": {"As": {"number": 0.57, "median_distance_angstrom": 2.645}, "Si": {"number": 1.209, "median_distance_angstrom": 2.534}, "Te": {"number": 0.24, "median_distance_angstrom": 2.81}}}, "spectrum": {"note": "Near and below the gap it includes the defect states that so fast a quench leaves. There one cell's transition can dominate, and so coarse a mesh can exaggerate it.", "photon_energy_ev": [0.5, 1.0, 1.5, 2.0, 2.5, 3.0, 3.5, 4.0], "epsilon_2": [0.0, 0.667, 3.107, 6.18, 8.649, 10.032, 10.755, 11.465]}, "each_cells_hse06_gap_between_levels_at_gamma_ev": [1.238, 0.848, 0.967, 1.002, 1.081, 1.178], "hse06_shift_of_the_spectrum_ev": 0.368, "each_cells_refractive_index": [3.402, 3.453, 3.321, 3.335, 3.209, 3.247], "notes_on_the_results": {"why_null": "Values of youngs_modulus_gpa and reuss_lower_bound_on_youngs_modulus_gpa that aren't known to be sound are left out.", "remarks": ["Cell 3 gave no response to a field. As VASP had left it, its gap in r²SCAN is under 0.25 eV, which is too narrow for a finite field.", "HSE06's highest filled and lowest empty levels at Γ may be a defect's.", "HSE06's shift is how much further apart it puts the six levels on each side of the gap, on average, than r²SCAN does.", "Tauc's line is fitted to the cells' mean r²SCAN spectrum of independent electrons, raised by HSE06's shift, where α is 100,000 to 400,000 cm⁻¹.", "The cells that have a spectrum have a mean density of 4.538 g/cm³.", "The index depends on the place and the shape of its cut. With a linear ramp from 0.2 eV below the cut to 0.2 eV above it, in place of the cap, it would be 3.375."]}, "run_times": ["melt and quench on a learned NEP in LAMMPS, and an anneal on PET-MAD-S 1.6, 6 runs (100 atoms): 739 to 815 s each on 4 vCPUs (Intel Xeon).", "r²SCAN+rVV10 relaxation in our DFT code, 6 runs (100 atoms): 60 to 150 s each on 8 vCPUs (AMD EPYC, Intel Xeon).", "r²SCAN optical spectrum and HSE06 levels in our DFT code, 6 runs (100 atoms): 107 to 185 s each on 16 vCPUs (AMD EPYC, Intel Xeon)."]}